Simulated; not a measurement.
{"formula": "CaCdO2", "space_group": "P4/mmm", "property": "band gap", "method": {"name": "HSE06, without phonons or spin–orbit coupling, but for the values that name the coupling", "program": "dft", "known_error": "In our tests on 31 oxides and halides of Zn, Cd, Ga, In, Ge, Sn or Sb, HSE06's gap was nearly always narrower than the measured one, by 0.55 eV on average."}, "values": {"band_gap_eV": 1.79, "gap_type": "indirect", "valence_top_at": "R", "conduction_bottom_at": "Γ", "least_direct_gap_eV": 2.78, "least_direct_gap_at": "Γ", "band_gap_with_spin_orbit_eV": 1.78}, "measured": ["Measured on Cd0.5Ca0.5O (alloy, Fm-3m): optical gap 2.83 eV."], "structure": {"cell": {"a": 3.358, "c": 4.737}, "sites": [["Ca", "1a", 0, 0, 0], ["Cd", "1d", 0.5, 0.5, 0.5], ["O", "1b", 0, 0, 0.5], ["O", "1c", 0.5, 0.5, 0]], "relaxed_in": "r²SCAN", "starting_structure": "a calculated one from the Materials Project"}, "ground_state": {"method": "r²SCAN", "program": "dft", "energy_above_hull_meV_per_atom": 2, "band_gap_eV": 1.01, "magnetic_order": "none"}, "notes_on_the_results": {"notes": ["The gap with spin–orbit coupling is HSE06's, less the 0.01 eV that the coupling takes from the gap in r²SCAN on this structure."]}, "run_times": {"this_property": ["HSE06 single point (4 atoms, 256 k-points): 5 s on 16 vCPUs (AMD EPYC).", "r²SCAN+SOC single point with band energies (4 atoms, 245 k-points, with a search for the band edges over many further k-points): 6 s on 4 vCPUs (AMD EPYC).", "Together these used 1.7 vCPU-minutes.", "Of these, the runs added for a study of the band edges with spin–orbit coupling (methods run: r²SCAN+SOC) used 24 vCPU-seconds.", "A calculation may also rest on runs that weren't added for it."]}}